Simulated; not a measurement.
{"formula": "Sr3CaPd2", "space_group": "C2/m", "property": "one free layer's structure and bands, and the energy to peel it off the crystal", "method": {"name": "r²SCAN+rVV10", "program": "dft", "known_error": "In our tests its exfoliation energies lay within the wide scatter of measurements for three crystals and 35% under the one measurement for a fourth, and of gapless layers only graphene has been compared, whose work function it put 0.3 eV too low."}, "notes": ["The layer's values leave out spin–orbit coupling.", "The layer was relaxed with about 14 Å of vacuum between its images, keeping its symmetry, and wasn't tested for distortions or unstable vibrations. Its cell is converged to about 0.3% by its stress, with any steps made between relaxations in fixed cells.", "The space group and the ground state are the bulk crystal's, as are the sizes of the errors in the later notes, though their warnings about the method hold for the layer too."], "caution": "Some of these results are doubtful; see the notes after them.", "values": {"exfoliation_energy_meV_per_Å2": 46.3, "exfoliation_energy_meV_per_atom": 210, "layer_band_gap_eV": 0.0, "layer_states_at_fermi_level_per_eV_per_atom": 0.63, "layer_work_function_eV": 2.8, "layer_magnetic_order": "none", "layer_thickness_between_outermost_nuclei_Å": 5.15, "layer_strain_when_freed_percent": {"least": -4.8, "greatest": 3.1}, "layer_spacing_in_the_crystal_Å": 7.69, "shortest_contact_between_layers_Å": 4.11}, "structure": {"free_layer": {"layer_group_in_its_standard_setting": "p2_1/m11", "cell": {"a": 4.549, "b": 11.763, "gamma": 90.0}, "columns": ["element", "x", "y", "height_Å"], "atoms": [["Sr", 0.75, 0.0239, -2.575], ["Sr", 0.75, 0.6014, -2.302], ["Sr", 0.25, 0.3241, -1.627], ["Sr", 0.75, 0.6759, 1.627], ["Sr", 0.25, 0.3986, 2.302], ["Sr", 0.25, 0.9761, 2.575], ["Ca", 0.25, 0.8208, -0.684], ["Ca", 0.75, 0.1792, 0.684], ["Pd", 0.25, 0.0678, -0.545], ["Pd", 0.25, 0.5687, -0.208], ["Pd", 0.75, 0.4313, 0.208], ["Pd", 0.75, 0.9322, 0.545]], "relaxed_in": "r²SCAN+rVV10"}, "bulk_crystal": {"cell": {"a": 18.089, "b": 4.411, "c": 12.357, "beta": 121.73}, "sites": [["Sr", "4i", 0.0921, 0, 0.436], ["Sr", "4i", 0.0941, 0, 0.9545], ["Sr", "4i", 0.3391, 0, 0.2495], ["Ca", "4i", 0.3255, 0, 0.7368], ["Pd", "4i", 0.2675, 0, 0.9424], ["Pd", "4i", 0.2685, 0, 0.4453]], "relaxed_in": "r²SCAN+rVV10", "starting_structure": "a calculated one from the Alexandria database"}}, "ground_state": {"method": "r²SCAN+rVV10", "program": "dft", "energy_above_hull_meV_per_atom": 27, "magnetic_order": "none"}, "notes_on_the_results": {"notes": ["Those differ slightly, which adds to the error of any difference between the runs, and can by itself fail a check.", "The shortest contact between the crystal's layers is Sr–Sr, which may be partly a chemical bond, unlike those in the van der Waals crystals of our tests."]}, "run_times": {"this_property": ["r²SCAN+rVV10 single point, 9 runs (12 atoms, 585 k-points): 28 s to 2.0 min each on 16 vCPUs, summing to 7.6 min.", "r²SCAN+rVV10 single point, 4 runs (12 atoms, cell with vacuum): from 24 s (60 k-points) to 4.4 min (65 k-points, spin-polarised) on 16 vCPUs, summing to 9.8 min.", "r²SCAN+rVV10 relaxation in a fixed cell, 6 runs (12 atoms, 65 k-points, cell with vacuum): from 58 s (3 steps) to 3.4 min (5 steps) on 16 vCPUs, summing to 10 min.", "r²SCAN+rVV10 single point with band energies (12 atoms, 60 k-points, bands at 101 k-points, cell with vacuum): 43 s on 16 vCPUs (AMD EPYC).", "Together these used 7.5 vCPU-hours."]}}